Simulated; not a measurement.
{"formula": "Ti5Al", "space_group": "Cmmm", "property": "plasma frequency and Fermi velocity", "method": {"name": "r²SCAN", "program": "The DFT code and BoltzTraP2 26.3.1", "known_error": "In our tests on 28 metals, its plasma frequencies missed the measured ones by 13% in the median and were mostly too high, most of all in the magnets Fe and FeSn, at 1.7 and 2.6 times the measured."}, "notes": ["BoltzTraP2 interpolated the bands from 457 irreducible k-points. The sums over the Fermi surface are at 300 K, without spin–orbit coupling. The plasma frequency is Drude's, unscreened. All electrons are taken to have one mean free path λ, which isn't calculated. Correlations that make electrons heavier are left out.", "These are the figures of the magnetic order that is given, and can change much with that order."], "caution": "The crystal's structure or ground state is in some doubt; see the notes after the results.", "structure": {"cell": {"a": 4.081, "b": 12.287, "c": 4.063}, "sites": [["Ti", "2a", 0, 0, 0], ["Ti", "4i", 0, 0.332, 0], ["Ti", "4j", 0, 0.1669, 0.5], ["Al", "2c", 0.5, 0, 0.5]], "relaxed_in": "r²SCAN", "starting_structure": "a calculated one from the Alexandria database"}, "values": {"plasma_frequency_eV": 2.12, "rms_fermi_velocity_1e5_m_per_s": 1.97, "resistivity_times_mean_free_path_1e-16_ohm_m2": 22.5, "lowest_plasma_frequency_eV": 1.77, "highest_plasma_frequency_eV": 2.29, "resistivity_times_mean_free_path_along_best_axis_1e-16_ohm_m2": 18.7, "resistivity_times_mean_free_path_along_worst_axis_1e-16_ohm_m2": 32.6}, "ground_state": {"method": "r²SCAN", "program": "dft", "energy_above_hull_meV_per_atom": 38, "magnetic_order": "antiferromagnetic"}, "notes_on_the_results": {"notes": ["The plasma frequency is 2.29 eV along c, 2.26 along a and 1.77 along b, with a root mean square of 2.12. On their own k-mesh, these sums have 0.75 states per eV and atom at the Fermi level.", "The resistivity times λ is 18.7 × 10⁻¹⁶ Ω m² along c, 20.4 along a and 32.6 along b, with a harmonic mean of 22.5.", "The remaining notes are on the crystal's structure and ground state.", "Only some starts reach its moments, and DFT often gives such a metal moments that the real one lacks, so this one's may not be real."]}, "run_times": {"this_property": ["r²SCAN single point with band energies, 5 runs (12 atoms, 432 k-points, spin-polarised): from 50 s (bands at 457 k-points) to 72 s (bands at 188 k-points) on 16 vCPUs (Intel Xeon), summing to 5.0 min.", "BoltzTraP2, band interpolation and Boltzmann transport, 3 runs (12 atoms, 20 bands): from 5 s (188 irreducible k-points) to 6 s (457 irreducible k-points) on 4 vCPUs (AMD EPYC), summing to 17 s.", "Together these used 81 vCPU-minutes."]}}